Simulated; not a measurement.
{"formula": "Sc4AgZn2Ga", "space_group": "R-3m", "property": "orbital make-up of the electronic states", "method": {"name": "r²SCAN, with Löwdin's projections of the states", "program": "our DFT code", "known_error": "In our tests on 61 crystals, our DFT code and VASP agreed within 0.05 eV on a centre and 1 point on a share nine times in ten, but another choice of orbitals often changes a share by 10 to 60% of itself, and typically moves a centre by 0.1 eV, or by 0.3 for an early metal's d and 0.7 for a metal's p."}, "notes": ["Our DFT code projects the states on free atoms' orbitals, made orthogonal by Löwdin's method, and our own script averages over energy, so counts and shares are approximate.", "A shell's centre is the mean energy of the middle 80% of its filled states, over all its element's atoms, and its marks are the means around their 10% and 90% points. Its count includes its share of the bonds, so a formally empty shell has one too.", "In our tests against measurement (in arXiv:1505.05245 and arXiv:2007.11150), r²SCAN put the d states of Zn and Cd 1.6 to 3.2 eV too high.", "Energies are from the Fermi level, and states are counted down to −12 eV, or −17 for Sc 3d, Zn 3d, Ga 4s and Ga 4p. A shell may have gaps between its marks, so its centre is a mean and needn't be a level. Weight in a distant band can pull a mark far out, and the centre too.", "Densities of states are of both spins, and are converged to about 5%, except beside narrow peaks and in dips. Those at the Fermi level are averaged over about 0.1 eV, so beside a steep edge they take in its tail.", "The rest of the states lies in shells that aren't named, such as most elements' outer s, or in no orbital, as between the atoms. Most metals' empty p shells aren't projected on, so their neighbours' counts and shares take in part of that weight.", "The d shell of Sc is wide enough to take in part of the neighbours' states, so its weight in the filled states and at the Fermi level can be too high."], "structure": {"cell": {"a": 4.746, "c": 23.266}, "sites": [["Sc", "6c", 0, 0, 0.1267], ["Sc", "6c", 0, 0, 0.3766], ["Ag", "3a", 0, 0, 0], ["Zn", "6c", 0, 0, 0.2522], ["Ga", "3b", 0, 0, 0.5]], "relaxed_in": "r²SCAN", "starting_structure": "a calculated one from the Alexandria database"}, "values": {"filled_shells": {"Sc 3d": {"electrons_per_atom": 2.0, "centre_eV": -1.7, "lower_mark_eV": -5.1, "upper_mark_eV": -0.2}, "Ag 4d": {"electrons_per_atom": 9.7, "centre_eV": -5.39, "lower_mark_eV": -5.7, "upper_mark_eV": -4.8}, "Zn 3d": {"electrons_per_atom": 9.9, "centre_eV": -7.32, "lower_mark_eV": -7.4, "upper_mark_eV": -7.3}, "Ga 4s": {"electrons_per_atom": 1.3, "centre_eV": -6.61, "lower_mark_eV": -8.0, "upper_mark_eV": -4.0}, "Ga 4p": {"electrons_per_atom": 3.0, "centre_eV": -2.3, "lower_mark_eV": -5.1, "upper_mark_eV": -0.8}}, "states_at_the_fermi_level_per_eV_per_atom": 0.67, "mean_states_per_eV_per_atom_in_ranges_from_the_fermi_level": {"−1.5 to 0 eV": 0.58, "−0.3 to 0 eV": 0.63, "0 to 0.3 eV": 0.74, "0 to 1.5 eV": 0.91}, "shares_at_the_fermi_level_percent": {"Sc 3d": 76, "Ga 4p": 4, "Ag 4d": 2, "Zn 3d": 1, "the rest": 17}, "states_at_the_fermi_level_per_eV_per_atom_of_its_element": {"Sc 3d": 1.01, "Ag 4d": 0.093, "Zn 3d": 0.015, "Ga 4s": 0.009, "Ga 4p": 0.22}}, "ground_state": {"method": "r²SCAN", "program": "our DFT code", "energy_above_hull_meV_per_atom": 17, "magnetic_order": "none"}, "notes_on_the_results": {"notes": ["Within 1.5 eV of the Fermi level the density of states, per eV and atom and averaged over about 0.1 eV, is highest (1.25) at the upper end of that range. Within 1.5 eV of the Fermi level it is lowest (0.33) at +0.65 eV."]}, "run_times": {"this_property": ["Our DFT code, r²SCAN single point with density of states (8 atoms, 9×9×9 k-mesh, 16×16×16 k-mesh for the density of states): 23 s on 16 vCPUs (AMD EPYC)."]}}